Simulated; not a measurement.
{"material": "SiP2", "space_group": "Pa-3 (205)", "method": "Plane-wave PAW DFT in our DFT code, on a perfect, fully ordered crystal, which may really be disordered, or stable only at another pressure or temperature. The main method, r²SCAN, relaxed it at 0 K within its space group, and searched its primitive cell for a lower electronic or magnetic state. Its Fermi surface is in r²SCAN, PBEsol, LAK (the meta-GGA of Lebeda, Aschebrock and Kümmel) and HSE06, all from that structure and any moments, with no further search. Spin–orbit coupling is left out unless it's named. The interpolated bands were cut into sheets at a row of energies, for a thermal mean at 295 K, and Chambers's formula was summed over the electrons' semiclassical orbits on them, without magnetic breakdown. Except in any section on phonons, the scattering isn't calculated. Every state is assumed to have either the same mean free path λ or the same relaxation time, whose size then cancels from the weak-field Hall coefficient.", "definitions": "The Hall tensor R is that of E = (R B) × J, and is negative for electrons. Its mean is a third of its trace. The Hall density is 1/|eR|, from that mean, and counts the carriers only for a single round pocket. ρλ is the resistivity times an equal path, and its mean is that of the mean conductivity. The Hall mobility is the size of the mean R over the mean resistivity, so in an anisotropic metal it mixes directions. It's left out where the anisotropy is extreme, or puts it above the mobility for every choice of axes. The ballistic conductance is per area of the named plane. x lies along a, y in the plane of a and b, and z at right angles to both.", "tests": "Our tests, as shares of a Hall tensor's largest component (or of 0.5e-10 m³/C, if that is more), for assumed scattering: in the main method, finer meshes and sheets moved about 4,000 metals' tensors at 0 K by a median 0.3%, about one in 100 by over 10%, and the worst by 56%. Our own sum over the triangles stands in for the orbits where the usual sheets failed, where ρλ differs over tenfold between directions, or where the tensors at 0 and 295 K lie very far apart. In PBEsol, VASP with BoltzTraP2 repeated 131 cells of up to 8 atoms within a median 2.5% for equal paths and 5% for equal times, though a tenth were over about 20% off, and the worst 73%. The finer settings moved the mean transverse magnetoresistance at 100 T nm by a median 0.3% of itself and up to 20%, where it's over 0.001%. HSE06's k-mesh is twice as coarse as the others', and neither it nor the phonons' meshes were tested.", "lab_check": "Our Hall coefficients missed their lab check, which was fixed beforehand for equal paths. In 15 nonmagnetic compounds at room temperature, two of them silicides and none an aluminide, the main method's differed from the measured ones by a median 59%, with one sign wrong, and 5 of 14 elements' signs were wrong too. For equal times the compounds' differed by 57%, with no sign wrong. With the phonons' own scattering they differed by 39%, with no sign wrong, in the 14 that gave a value. Most of the measurements are of films or were read off figures, and three doubtful ones were left out. Other studies of three of our worst misses, which we looked for only afterwards, differ from those used by up to tenfold and lie nearer to ours, so these figures may overstate our errors up to twofold.", "doubts": ["Some of these results are doubtful; see the notes after them."], "with_the_phonons'_scattering": "Its phonons weren't calculated, so its stability is unchecked too.", "Hall_coefficient_at_295_K_for_assumed_scattering_1e-10_m3_C": {"r²SCAN": {"equal_mean_free_paths": 6.27, "equal_relaxation_times": -5.48}, "PBEsol": {"equal_mean_free_paths": 2.57, "equal_relaxation_times": -3.79}, "LAK": {"equal_mean_free_paths": 22.2, "equal_relaxation_times": -11.8}, "HSE06": {"equal_mean_free_paths": 17.8, "equal_relaxation_times": -11.1}}, "its_mean_for_equal_paths": {"sign": "All 4 methods with a value have it positive, though they share that assumption.", "range_across_methods_1e-10_m3_C": 19.6, "as_percent_of_their_mean_size": 160.0, "equal_times_give_the_opposite_sign_in": ["r²SCAN", "PBEsol", "LAK", "HSE06"]}, "by_band_in_r²SCAN_for_equal_paths": {"about": "The bands near the Fermi level, upwards in energy, but for those with next to no part. Two that a screw axis sticks together on a face of the zone count as one.", "bands": [{"percent_of_the_conductivity": 56.5, "part_of_the_mean_Hall_coefficient_1e-10_m3_C": 21.6}, {"percent_of_the_conductivity": 29.5, "part_of_the_mean_Hall_coefficient_1e-10_m3_C": -9.34}, {"percent_of_the_conductivity": 14.0, "part_of_the_mean_Hall_coefficient_1e-10_m3_C": -5.95}]}, "magnetoresistance": {"about": "The rise of the resistivity in a field, in % and to no finer than 0.001, for equal paths. It depends only on the field times the path. A mean is over fields and currents along x, y and z. These values have no lab check.", "transverse_mean": {"r²SCAN": {"100 T nm": 1.7, "1000 T nm": 89.0}, "PBEsol": {"100 T nm": 1.2, "1000 T nm": 69.0}, "LAK": {"100 T nm": 3.2, "1000 T nm": 130.0}, "HSE06": {"100 T nm": 2.9, "1000 T nm": 120.0}}, "longitudinal_mean": {"r²SCAN": {"100 T nm": 0.41, "1000 T nm": 5.7}, "PBEsol": {"100 T nm": 0.34, "1000 T nm": 5.3}, "LAK": {"100 T nm": 0.54, "1000 T nm": 6.3}, "HSE06": {"100 T nm": 0.51, "1000 T nm": 6.2}}}, "Fermi_surface": {"r²SCAN": {"rho_lambda_1e-16_ohm_m2": 40.3, "mean_speed_1e5_m_s": 6.41, "ballistic_conductance_1e15_S_m2": {"(001)": 0.178, "(110)": 0.188, "(111)": 0.19}}, "PBEsol": {"rho_lambda_1e-16_ohm_m2": 29.4, "mean_speed_1e5_m_s": 7.34, "ballistic_conductance_1e15_S_m2": {"(001)": 0.243, "(110)": 0.257, "(111)": 0.261}}, "LAK": {"rho_lambda_1e-16_ohm_m2": 69.8, "mean_speed_1e5_m_s": 4.79, "ballistic_conductance_1e15_S_m2": {"(001)": 0.103, "(110)": 0.108, "(111)": 0.109}}, "HSE06": {"rho_lambda_1e-16_ohm_m2": 61.6, "mean_speed_1e5_m_s": 5.46, "ballistic_conductance_1e15_S_m2": {"(001)": 0.117, "(110)": 0.123, "(111)": 0.124}}}, "at_0_K": {"Hall_coefficient_1e-10_m3_C": {"r²SCAN": {"equal_mean_free_paths": 6.28, "equal_relaxation_times": -5.21}, "LAK": {"equal_mean_free_paths": 25.3, "equal_relaxation_times": -10.5}, "HSE06": {"equal_mean_free_paths": 18.8, "equal_relaxation_times": -10.3}}, "largest_change_of_a_component_with_finer_meshes_and_sheets_in_r²SCAN": {"equal_mean_free_paths": {"1e-10_m3_C": 0.019, "percent_of_the_largest_component": 0.3}, "equal_relaxation_times": {"1e-10_m3_C": 0.026, "percent_of_the_largest_component": 0.5}}}, "copper_calculated_likewise": {"Hall_coefficient_at_295_K_1e-10_m3_C": {"with_the_phonons'_scattering": {"r²SCAN": -0.399, "PBEsol": -0.389, "RPBE": -0.477}, "equal_mean_free_paths": {"r²SCAN": -0.357, "PBEsol": -0.358, "LAK": -0.35, "HSE06": -0.375}, "equal_relaxation_times": {"r²SCAN": -0.452, "PBEsol": -0.453, "LAK": -0.444, "HSE06": -0.472}}, "transverse_magnetoresistance_at_100_T_nm_percent": {"r²SCAN": 0.027, "PBEsol": 0.027, "LAK": 0.027, "HSE06": 0.028}}, "structure_in_r²SCAN": {"conventional_cell": {"lengths_A": [5.726, 5.726, 5.726], "angles_deg": [90.0, 90.0, 90.0]}, "primitive_vectors_A": [[5.726, 0.0, 0.0], [0.0, 5.726, 0.0], [0.0, 0.0, 5.726]], "fractional_sites": [["Si", 0.0, 0.0, 0.0], ["Si", 0.5, 0.0, 0.5], ["Si", 0.0, 0.5, 0.5], ["Si", 0.5, 0.5, 0.0], ["P", 0.3915, 0.3915, 0.3915], ["P", 0.1085, 0.6085, 0.8915], ["P", 0.6085, 0.8915, 0.1085], ["P", 0.8915, 0.1085, 0.6085], ["P", 0.6085, 0.6085, 0.6085], ["P", 0.8915, 0.3915, 0.1085], ["P", 0.3915, 0.1085, 0.8915], ["P", 0.1085, 0.8915, 0.3915]]}, "notes_on_the_results": {"doubts": ["The mean Hall coefficient's sign depends on the scattering: r²SCAN's for equal paths is the opposite of that for equal times, and so may be wrong.", "In r²SCAN its bands' parts of the mean Hall coefficient for equal paths nearly cancel, so unequal scattering could change even its sign."]}, "run_times": ["r²SCAN relaxation of the crystal, with a search for lower electronic states, in our DFT code (12 atoms): 39 s on 32 vCPUs (Intel Xeon).", "r²SCAN Fermi sheets at 295 K, with their orbits in a magnetic field, in our DFT code (12 atoms): 195 s on 16 vCPUs (AMD EPYC 9755).", "r²SCAN Fermi sheets at 0 K, with their orbits in a magnetic field, in our DFT code, 2 runs (12 atoms): 32 to 38 s each on 16 vCPUs (AMD EPYC 9755, Intel Xeon).", "PBEsol Fermi sheets at 295 K, with their orbits in a magnetic field, in our DFT code (12 atoms): 59 s on 16 vCPUs (AMD EPYC).", "LAK Fermi sheets at 295 K, with their orbits in a magnetic field, in our DFT code (12 atoms): 94 s on 16 vCPUs (AMD EPYC 9755).", "LAK Fermi sheets at 0 K, with their orbits in a magnetic field, in our DFT code (12 atoms): 22 s on 16 vCPUs (AMD EPYC 9755).", "HSE06 Fermi sheets at 295 K, with their orbits in a magnetic field, in our DFT code (12 atoms): 98 s on 16 vCPUs (AMD EPYC 9755).", "HSE06 Fermi sheets at 0 K, with their orbits in a magnetic field, in our DFT code (12 atoms): 79 s on 16 vCPUs (Intel Xeon)."]}